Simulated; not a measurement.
{"formula": "RbCaPS4", "space_group": "P2_1/m", "property": "refractive index and optical absorption", "method": {"name": "r²SCAN+rVV10 by independent particles, moved to HSE06's gap, without excitons, local fields, phonons or spin–orbit coupling", "program": "dft", "known_error": "In our tests on 54 crystals with direct gaps over 1.2 eV, it missed the refractive index measured below the gap by 3% on average, while Abbe numbers were about a quarter too high, and absorption near the edge was often only half the measured."}, "notes": ["The onsets share the error of HSE06's gap. In our tests on 150 semiconductors to which it gave 1 to 4 eV, HSE06 missed the measured gap by 0.3 eV on average, and was up to about 1 eV too narrow in ionic ones.", "Coordinates of k are in the reciprocal axes of the conventional cell.", "The remaining notes are on the crystal's structure and ground state.", "The gap in r²SCAN+rVV10 is typically 20 to 30% too narrow, by our tests."], "structure": {"cell": {"a": 6.402, "b": 6.63, "c": 8.823, "beta": 108.35}, "sites": [["Rb", "2e", 0.2222, 0.25, 0.4311], ["Ca", "2e", 0.2673, 0.25, 0.9528], ["P", "2e", 0.703, 0.25, 0.821], ["S", "2e", 0.8904, 0.25, 0.0556], ["S", "2e", 0.8928, 0.25, 0.674], ["S", "4f", 0.5014, 0.5044, 0.2204]], "relaxed_in": "r²SCAN+rVV10", "starting_structure": "a calculated one from the Alexandria database"}, "values": {"refractive_index_at_long_wavelengths": 2.06, "electronic_permittivity": 4.23, "refractive_index_at_589_nm": 2.12, "refractive_index_at_589_nm_by_polarisation": {"at 37° from c": 2.09, "along b": 2.12, "at 19° from a": 2.15}, "birefringence_at_long_wavelengths": 0.051, "birefringence_at_589_nm": 0.062, "abbe_number": 23, "onset_of_direct_absorption_at_1_per_μm_eV": 4.2, "onset_above_band_gap_eV": 0.43, "onset_of_direct_absorption_at_10_per_μm_eV": 4.66, "direct_absorption_at_589_nm_per_μm": 0, "efficiency_of_an_ideal_solar_cell_0.5_μm_thick_by_direct_absorption_percent": 0.0}, "ground_state": {"method": "r²SCAN+rVV10", "program": "dft", "energy_above_hull_meV_per_atom": 0, "magnetic_order": "none"}, "notes_on_the_results": {"notes": ["Every transition is moved up by 0.75 eV, which makes the least direct gap 3.85 eV, as in HSE06. The band gap in HSE06 is 3.77 eV, and without phonons nothing is absorbed between the two.", "The transition across r²SCAN+rVV10's least direct gap, at the zone-boundary point k = (0.5, 0, 0), is forbidden or nearly so: its Kane energy 2|p|²/m is under 0.01 eV. The first transition at that point whose mean Kane energy is 1 eV or more lies 1.26 eV higher.", "Direct absorption that is under 1 per μm, but can still matter in a thick piece, begins at the least direct gap of 3.85 eV.", "Some polarisation reaches 1 per μm at 4.11 eV, and at 4.40 eV all of them do, a spread of 0.29 eV. The first polarisation lies along b and the last at 48° from c, 90° apart.", "Up to 11 eV, the mean ε₂, smoothed by 0.1 eV, has peaks of 6.9 at 7.3 eV and 7.0 at 8.9 eV."]}, "run_times": {"this_property": ["HSE06 single point with band energies (14 atoms, 18 k-points, bands at 6 k-points): 8 s on 16 vCPUs (AMD EPYC).", "r²SCAN+rVV10 single point with independent-particle optics (14 atoms, 54 k-points, 123 bands, k·p interpolation between the k-points): 79 s on 4 vCPUs (Intel Xeon).", "r²SCAN+rVV10 single point with independent-particle optics (14 atoms, 54 k-points, 1 k-point for the optics, 39 empty bands): 41 s on 4 vCPUs (Intel Xeon).", "Together these used 10 vCPU-minutes."]}}